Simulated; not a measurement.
{"guest": "H", "face": "CoSi₂(110)", "about": "H in place of Co, from the face inwards. That bears on whether it gathers at the face of a growing film of CoSi2, or is buried in it. The face was cut from the crystal with a = 5.35 Å, with Co and Si outermost.", "method": "Plane-wave PAW DFT in VASP 6.6.1, with its usual datasets at 450 eV. rev-vdW-DF2 made the structures, from the proposals of the learned potential PET-MAD. RPBE, BEEF-vdW and r²SCAN+rVV10 are single points on those, with all lengths scaled to each one's own lattice. The face is an ideal one, in a small cell with no other defect, and energies are electronic unless they say otherwise. The slab is Co24Si48, 9.5 Å thick with its lowest 24 atoms held, in a cell of 0.81 nm² by 23 Å. Its k-mesh is 2×2 shifted for structures and 4×4 shifted for energies, which are extrapolated from a Gaussian smearing of 0.2 eV, and have a dipole correction. The slab's runs have no spin, and each state was tested for a magnet from one start in rev-vdW-DF2. Against rev-vdW-DF2's, lengths are +0.7% in RPBE, +0.2% in BEEF-vdW, -0.7% in r²SCAN+rVV10. The guest is counted from ½ H2, in the gas, and the atom that it replaces from ferromagnetic solid Co, which needn't be in equilibrium with this compound.", "search": "One Co atom was replaced in each of 3 of its planes. At each site, PET-MAD relaxed 32 starts up to 1.5 Å off the site, and DFT the lowest one or two that stayed within 2.4 Å of it and left the other atoms on theirs. Any structure in which whole planes of the film had slid was set aside, even if lower, since these values are for the unfaulted film. The guest may be lower between the atoms, on top of the face, or where a neighbour has filled the site, none of which is sought here, and nor is any barrier.", "known_errors": ["Our check against measurements, mostly quoted ones, had only lone atoms in pure metals, with no halogen and only two on a lattice site. It added the interstitials' zero-point energies. For the deepest H's energy against the enthalpy of solution in the bulk, in 14 cases (H), rev-vdW-DF2 was off by a mean 0.11 eV (24% of their mean size), and by 21% in the changes between them, which met our mark. The first figure is 42% in RPBE, 52% in BEEF-vdW and 23% in r²SCAN+rVV10. For the face's state against the deepest, beside the enthalpy of segregation, in 15 cases (C, S, Si and H), rev-vdW-DF2 was off by a mean 0.29 eV (23% of their mean size), and by 56% in the changes between them, which missed our mark. The first figure is 25% in RPBE, 25% in BEEF-vdW and 30% in r²SCAN+rVV10. Those on a lattice site were off by 0.70 eV (50%) and 0.75 eV (79%), against measurements that we had marked beforehand as weak.", "In random samples, the differences between a case's states and tops moved by a mean 0.01 eV (1% of their mean size) and at most 0.10 eV, in 174 cases, with two more k-points each way in rev-vdW-DF2. Lone atoms' formation energies then moved by a mean 0.01 eV (1% of their mean size) and at most 0.14 eV, in 171 cases. The Bader charges' grid wasn't tested.", "Our DFT code, a second code with its own datasets, differed on the energies between states and tops by a mean 0.02 eV (1% of their mean size) and at most 0.14 eV, in 122 cases, and in r²SCAN+rVV10 by a mean 0.02 eV (1% of their mean size) and at most 0.15 eV, in 122 cases. It didn't repeat the formation energies.", "On lattice sites, a larger slab moved those differences in rev-vdW-DF2 by a mean 0.11 eV (13% of their mean size) and at most 0.53 eV, in 18 cases, and the formation energies by a mean 0.09 eV (5% of their mean size) and at most 0.59 eV, in 20 cases.", "Between the atoms, a larger slab moved those differences in rev-vdW-DF2 by a mean 0.08 eV (4% of their mean size) and at most 0.37 eV, in 9 cases, and the formation energies by a mean 0.05 eV (4% of their mean size) and at most 0.20 eV, in 9 cases.", "With three times the starts, on the same potential, 1 of 119 states and 1 of 15 tops were new or over 0.05 eV lower."], "sites": [{"site_under_the_outermost_atoms_Å": 0.0, "the_guest_lies": "at the side of the vacancy, whose own cost these energies include", "formation_energy_eV": {"rev-vdW-DF2": 1.06, "RPBE": 1.24, "BEEF-vdW": 1.15, "r²SCAN+rVV10": 0.92, "range": "0.32 eV, 29% of their mean size", "signs": "agree"}, "energy_over_that_at_3.8_Å_eV": {"rev-vdW-DF2": -1.33, "RPBE": -1.25, "BEEF-vdW": -1.36, "r²SCAN+rVV10": -1.47, "range": "0.22 eV, 16% of their mean size", "signs": "agree"}, "in_rev-vdW-DF2": {"move_off_the_site_Å": 2.34, "height_over_the_clean_face's_outermost_atoms_Å": 1.29, "nearest_neighbours_Å": {"Si": [1.51]}, "bader_charge_e": -0.58, "largest_move_of_a_film_atom_Å": 0.24, "it_and_its_neighbours_Å": "H 0.00 0.00 1.29; Si -0.75 0.11 -0.02"}}, {"site_under_the_outermost_atoms_Å": 1.9, "the_guest_lies": "at the side of the vacancy, whose own cost these energies include", "formation_energy_eV": {"rev-vdW-DF2": 2.29, "RPBE": 2.43, "BEEF-vdW": 2.45, "r²SCAN+rVV10": 2.29, "range": "0.16 eV, 7% of their mean size", "signs": "agree"}, "energy_over_that_at_3.8_Å_eV": {"rev-vdW-DF2": -0.1, "RPBE": -0.06, "BEEF-vdW": -0.06, "r²SCAN+rVV10": -0.1, "range": "0.04 eV, of values near zero", "signs": "agree"}, "in_rev-vdW-DF2": {"move_off_the_site_Å": 0.95, "height_over_the_clean_face's_outermost_atoms_Å": -1.66, "nearest_neighbours_Å": {"Si": [1.72, 1.75]}, "bader_charge_e": -0.64, "largest_move_of_a_film_atom_Å": 0.11, "it_and_its_neighbours_Å": "H 0.00 0.00 -1.66; Si 0.00 -0.47 -0.01; Si -1.67 0.50 -1.82"}}, {"site_under_the_outermost_atoms_Å": 3.8, "the_guest_lies": "at the side of the vacancy, whose own cost these energies include", "formation_energy_eV": {"rev-vdW-DF2": 2.39, "RPBE": 2.49, "BEEF-vdW": 2.51, "r²SCAN+rVV10": 2.39, "range": "0.12 eV, 5% of their mean size", "signs": "agree"}, "in_rev-vdW-DF2": {"move_off_the_site_Å": 1.02, "height_over_the_clean_face's_outermost_atoms_Å": -2.78, "nearest_neighbours_Å": {"Si": [1.72, 1.72]}, "bader_charge_e": -0.67, "largest_move_of_a_film_atom_Å": 0.19, "it_and_its_neighbours_Å": "H 0.00 0.00 -2.78; Si 0.77 1.08 -1.69; Si -0.77 -1.09 -1.68"}}], "run_times": ["rev-vdW-DF2 single points on a crystal at several volumes in VASP, 2 runs (2 to 3 atoms): 390 to 432 s each on 16 vCPUs (AMD EPYC).", "RPBE single points on a crystal at several volumes in VASP, 2 runs (2 to 3 atoms): 37 to 76 s each on 16 vCPUs (AMD EPYC).", "BEEF-vdW single points on a crystal at several volumes in VASP, 2 runs (2 to 3 atoms): 399 to 445 s each on 16 vCPUs (AMD EPYC).", "r²SCAN+rVV10 single points on a crystal at several volumes in VASP, 2 runs (2 to 3 atoms): 148 to 214 s each on 16 vCPUs (AMD EPYC).", "a search with the learned potential PET-MAD, 4 runs (72 atoms): 59 to 83 s each on 16 vCPUs (AMD EPYC, Intel Xeon).", "rev-vdW-DF2 relaxation of a slab in VASP, with the learned potential PET-MAD choosing the steps, 7 runs (72 atoms): 279 to 710 s each on 16 vCPUs (AMD EPYC, Intel Xeon).", "rev-vdW-DF2 single point on a slab in VASP, with Bader's charges by critic2, 5 runs (72 atoms): 378 to 645 s each on 16 vCPUs (AMD EPYC).", "RPBE, BEEF-vdW and r²SCAN+rVV10 single points on a slab in VASP, 4 runs (72 atoms): 1,712 to 2,999 s each on 16 vCPUs (AMD EPYC, Intel Xeon).", "rev-vdW-DF2 test for spin in VASP, 4 runs (72 atoms): 503 to 1,066 s each on 16 vCPUs (AMD EPYC).", "rev-vdW-DF2 relaxation of a molecule, and its single points in four functionals, in VASP (2 atoms): 132 s on 16 vCPUs (AMD EPYC)."]}